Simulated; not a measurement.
{"film": "amorphous In–Ga oxide (In:Ga = 1:5)", "defect": "an oxygen vacancy", "method": "Plane-wave PAW DFT in VASP 6.6.1, with the potentials In_d, Ga_d_GW, Zn, O and H, at 450 eV, in a periodic amorphous cell of about 72 metal atoms, made self-consistent at the one k-point (¼, ¼, ¼). Each run begins with a rough one in PBEsol, which in a charged cell gives a BRMIX warning, as it starts from neutral atoms. Every run is a single point at a structure that r²SCAN relaxed in our DFT code, in a cell that a learned potential had quenched. A defect's structure is a minimum from a search about one site. It needn't be the lowest there, nor its charge the stable one. The cell has one defect for about 100 O, and a uniform background cancels any charge. Its O are matched to the perfect film's by the least movement, which also names any vacant site, and a distance from the defect is from the nearest of that site and its H. r²SCAN and LAK are meta-GGAs, and HSE06 is a screened hybrid. A shift is a core electron's binding energy, as XPS sees it, less its element's mean in the perfect cell. An initial-state shift has no hole, and is that of the depth of r²SCAN's 1s level, for the metals too. A shift with the hole comes from the cost in total energy of taking an electron from one atom's O 1s, In 3d, Ga 2p or Zn 2p shell and out of the cell, while the valence electrons relax, without spin, and the atoms and the other core electrons are held. That cost less the 1s level's depth is set against its mean over eight O, or two atoms of that metal, drawn at random from the perfect cell, and the difference is added to the initial-state shift. A defect's cell is aligned with the perfect one on the levels of the half of the atoms that lie furthest from the defect. The atoms described are any hydroxyl's O, the nearest metal to any H on metal and, where electrons are trapped, the nearby metal or pair of metals whose spheres gain most s electrons in r²SCAN. Beside an H, those must also match the metals that hold the electrons in our DFT code. If that leaves no O or no metal, the most changed one is added, which is that within 4 Å whose 1s level the defect moves most, up or down. In, Ga and Zn count as bonded to O within 2.65, 2.35 and 2.5 Å, and to H within 2.45, 2.2 and 2.25, and H to O within 1.3.", "film's_making": "The film is modelled by 8 cubic, periodic and stoichiometric cells of 180 atoms, with no surface and no hydrogen of their own. A learned potential cooled each from a melt, at 10 K/ps from 1,900 to 700 K, at no pressure. r²SCAN relaxed the cells to zero pressure, though a cube keeps a shear stress of about 1 GPa, and aged them: it put a vacancy (neutral, and +2) or a proton at each O, or a hydride beside each metal atom, relaxed, undid that and relaxed again, and kept any form that was over 0.04 eV lower with no O–O or metal–metal bond. A wider search can still find lower ones. A sputtered or ALD film isn't made so, and its structure may differ.", "known_errors": "An initial-state shift can have the wrong sign beside a defect: in our first 450 or so defects, r²SCAN's hole added 0.4 to 1.0 eV at a hydroxyl, and took 0.3 to 1.0 eV from a metal with trapped electrons, 0.2 ± 0.1 from a hydride's metal and 0.1 ± 0.2 from an O beside a vacancy. Beside a charged defect that was alone, with no free carriers, the shifts would be roughly 0.2 eV higher for each positive charge and lower for each negative one, which can be 100% of them, and that isn't added. The few drawn atoms leave the zero of the shifts with a hole unsure by about 0.04 eV, or 8% of a shift of 0.5 eV. In five defects' cells, a cutoff of 600 eV or four k-points moved r²SCAN's shifts by at most 0.01 eV, or 2% of their mean size. Between gases, such shifts were within about 5% of those of PySCF with all electrons, though each metal had only two or three gases. No larger cell was tried, and no second code has repeated a film.", "lab_check": "Against hydroxyls' measured O 1s shifts in eight crystalline hydroxides and oxyhydroxides, r²SCAN's were 14% (0.16 eV) off on average, mostly too small, which passes our bar of 25%. LAK's and HSE06's were 12% off. In amorphous InGaZnO₄, ZnGa₂O₄ and ZnAl₂O₄, seven separations of O 1s from a metal's line, less the same in that metal's own oxide, were 92% (0.23 eV) off in r²SCAN, which misses that bar, though the sources themselves scatter by 0.1 to 0.3 eV. The shifts of metal–metal bonds in GaSe and InSe had the right sign and were 33% too small, but are too few for a test. No shift at a vacancy or a hydride was checked.", "series": "XPS shifts: oxygen vacancies in amorphous In–Ga oxide (In:Ga = 1:5)", "cell": {"name": "cell 3, site 95", "atoms_with_no_defect": "In12 Ga60 O108", "side_Å": 13.06, "film's_density_g/cm³": 5.5}, "charge": "0", "metals_about_the_vacant_site_in_the_perfect_film": "Ga3", "atoms_within_4_Å_of_the_defect_or_described_below,_by_their_numbers_in_this_cell,_xyz_in_Å": "the vacant site: 0.00 0.00 0.00; Ga 39: -0.70 1.24 -0.41; Ga 30: 1.31 0.04 0.83; O 86: -1.91 -0.42 0.51; Ga 22: -0.96 -1.75 -0.47; O 172: 0.51 -1.90 -1.73; O 104: 0.88 -0.93 2.41; O 173: 2.75 -0.89 -0.06; O 79: -1.31 2.51 0.88; O 128: -2.20 0.95 -1.83; O 147: -0.05 2.55 -1.69; O 139: 1.78 0.50 -2.51; Ga 41: 2.31 -1.44 -1.80; O 114: 2.73 1.21 1.31; O 99: -0.88 -3.07 0.80; Ga 68: -0.31 -2.39 2.43; O 124: -1.87 -2.16 -2.01; Ga 55: -3.34 -0.04 1.69", "atoms": [{"line": "O 1s of atom 172", "is": "the most changed O within 4 Å", "neighbours_(and_how_many_O_each_metal_has)": "Ga at 1.85 Å (5 O), Ga at 1.88 Å (5 O), Ga at 1.94 Å (4 O)", "from_the_defect_Å": 2.62, "in_the_perfect_film": "Ga at 1.83 Å (5 O), Ga at 1.83 Å (5 O), Ga at 2.04 Å (5 O)", "moved_from_there_Å": 0.13, "initial-state_shift_in_r²SCAN_eV": 0.43, "of_which_the_change_from_the_perfect_film_eV": 0.54, "shift_with_the_hole_eV": {"r²SCAN": 0.34, "LAK": 0.34, "HSE06": 0.36}}, {"line": "Ga 2p of atom 30", "is": "a metal with a share of the trapped electrons", "neighbours": "O at 1.90, 1.90 and 1.94 Å; nearest metal Ga at 2.65 Å", "from_the_defect_Å": 1.55, "in_the_perfect_film": "O at 1.82, 1.84, 1.85 and 1.87 Å; nearest metal Ga at 2.88 Å", "moved_from_there_Å": 0.37, "s_electrons_gained_in_r²SCAN": 0.1, "initial-state_shift_in_r²SCAN_eV": 0.29, "of_which_the_change_from_the_perfect_film_eV": -0.19, "shift_with_the_hole_eV": {"r²SCAN": -0.18, "LAK": -0.19, "HSE06": -0.19}}, {"line": "Ga 2p of atom 39", "is": "a metal with a share of the trapped electrons", "neighbours": "O at 1.91, 1.94, 2.09 and 2.25 Å; nearest metal Ga at 2.65 Å", "from_the_defect_Å": 1.48, "in_the_perfect_film": "O at 1.82, 1.84, 1.87 and 1.90 Å; nearest metal Ga at 2.94 Å", "moved_from_there_Å": 0.39, "s_electrons_gained_in_r²SCAN": 0.05, "initial-state_shift_in_r²SCAN_eV": 0.46, "of_which_the_change_from_the_perfect_film_eV": 0.08, "shift_with_the_hole_eV": {"r²SCAN": 0.0, "LAK": 0.02, "HSE06": -0.01}}], "other_atoms_within_4_Å": {"columns": "the atom (and its neighbours), its distance from the defect in Å, its initial-state shift in r²SCAN, and the change in that from the perfect film, in eV", "rows": ["O 86 (Ga3) 2.02 0.17 0.34", "Ga 22 (4 O, was 5 O) 2.05 0.52 0.42", "O 104 (Ga3) 2.73 0.25 -0.30", "O 173 (Ga3, was InGa3) 2.89 0.14 -0.27", "O 79 (Ga3) 2.97 0.10 -0.22", "O 128 (Ga3) 3.02 0.40 -0.19", "O 147 (InGa2) 3.05 -0.11 -0.27", "O 139 (Ga3) 3.12 -0.03 0.03", "Ga 41 (5 O) 3.26 -0.27 0.01", "O 114 (Ga3) 3.26 0.32 -0.40", "O 99 (InGa2) 3.29 0.28 0.10", "Ga 68 (4 O) 3.42 -0.09 -0.06", "O 124 (Ga3) 3.49 0.18 0.07", "Ga 55 (4 O) 3.75 0.90 0.35"]}, "initial-state_shifts_in_r²SCAN_of_the_cell's_107_O": {"mean_change_from_the_perfect_film_of_the_11_within_4_Å_eV": -0.05, "greatest_eV": {"here": 0.89, "at_the_same_sites_in_the_perfect_film": 0.94}, "number_over_+0.8_eV": {"here": 1, "at_the_same_sites_in_the_perfect_film": 2}}, "mean_seconds_for_one_hole_on_16_vCPUs,_with_the_last_two_starting_from_r²SCAN's_orbitals": {"the start in PBEsol": 264, "r²SCAN": 376, "LAK": 460, "HSE06": 2748}, "run_times": ["r²SCAN ground state, with core levels and field gradients, in VASP, 2 runs (179 to 180 atoms): 642 to 650 s each on 16 vCPUs (Intel Xeon).", "single points with a core hole in r²SCAN, then LAK, then HSE06, in VASP, 3 runs (179 atoms): 3,598 to 4,004 s each on 16 vCPUs (AMD EPYC, Intel Xeon).", "LAK ground state, with core levels and field gradients, in VASP (179 atoms): 584 s on 16 vCPUs (Intel Xeon).", "HSE06 ground state, with core levels and field gradients, in VASP (179 atoms): 3,247 s on 16 vCPUs (AMD EPYC)."]}